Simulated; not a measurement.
{"formula": "HfMnAu4", "space_group": "C2/m", "property": "relaxed structure and formation energy", "method": {"name": "r²SCAN", "program": "our DFT code", "known_error": "On magnetic metals in our tests, it missed measured formation enthalpies by 0.08 eV per atom and volumes by 2% on average. Its competing phases and elements may have used one too. Put on one zero, their energies agreed within 0.13 meV per atom in nine of ten, but about one magnetic run in fifty ended in another state."}, "notes": ["A learned potential took the relaxation's first steps, and DFT finished it. No distortion of lower symmetry was looked for, except any that an order of spins or orbitals brings, so the crystal may be unstable against one.", "The values with spin–orbit coupling rest on a further run, with no atom moved and the spins started along c. All the others leave it out. In our tests on six compounds, our DFT code and VASP differed by 0.01 eV per atom on average in the coupling's effect on the formation energy.", "The hull is built from a list of measured and predicted phases of these elements, in the same method. Most of those were relaxed by a learned potential and then loosely by DFT, which in a few left the potential's cell as it was.", "In our tests the cohesive energies of 22 transition metals missed by 0.4 eV per atom on average, and a compound carries its elements' errors in proportion.", "The states at the Fermi level are averaged over about 0.1 eV.", "A label such as Au1 counts that element's sites, in the structure's order.", "The formation energy is relative to hcp Hf, antiferromagnetic δ-Mn (lower in r²SCAN than its usual form) and fcc Au.", "Our list of phases has no other structure of this formula, so none was compared.", "r²SCAN can give a metal moments that are too large, or that the real one lacks, and can choose the wrong order."], "structure": {"cell": {"a": 9.353, "b": 3.511, "c": 6.949, "beta": 111.42}, "sites": [["Hf", "2a", 0, 0, 0], ["Mn", "2c", 0, 0, 0.5], ["Au", "4i", 0.3358, 0, 0.1707], ["Au", "4i", 0.338, 0, 0.6656]], "relaxed_in": "r²SCAN", "before_relaxation": {"source": "a guess, made by putting other elements into another crystal's structure, and relaxing or resizing it with learned potentials", "space_group": "C2/m", "cell": {"a": 9.352, "b": 3.53, "c": 6.922, "beta": 111.69}, "sites": [["Hf", "2a", 0, 0, 0], ["Mn", "2c", 0, 0, 0.5], ["Au", "4i", 0.3368, 0, 0.1702], ["Au", "4i", 0.3368, 0, 0.6664]]}}, "values": {"formation_energy_eV_per_atom": -0.466, "energy_above_hull_meV_per_atom": 0, "cohesive_energy_eV_per_atom": 4.35, "band_gap_eV": 0.0, "states_at_fermi_level_per_eV_per_atom": 0.32, "unenhanced_sommerfeld_coefficient_mJ_per_K2_per_mol_of_atoms": 0.74, "density_g_per_cm3": 15.96, "volume_Å3_per_atom": 17.71, "magnetic_order": "ferromagnetic", "kind_of_order_is_decided_in_this_method": true, "net_moment_μB_per_formula_unit": 4.43, "formation_energy_with_spin_orbit_eV_per_atom": -0.49, "band_gap_with_spin_orbit_eV": 0.0, "states_at_fermi_level_with_spin_orbit_per_eV_per_atom": 0.31, "dimensions_of_bonding": 3, "is_polar": false, "nearest_neighbours_Å": {"Mn–Au": 2.82, "Au–Au": 2.84, "Hf–Au": 2.86}, "neighbours": {"Hf": "10 Au (8 at 2.86 and 2 at 2.92 Å), 2 Mn at 3.47 Å and 2 Hf at 3.51 Å", "Mn": "10 Au (4 at 2.82, 4 at 2.85 and 2 at 2.94 Å)", "Au1": "5 Au (1 at 2.84, 2 at 2.89 and 2 at 2.92 Å), 2 Mn at 2.85 Å and 3 Hf (2 at 2.86 and 1 at 2.92 Å)", "Au2": "3 Mn (2 at 2.82 and 1 at 2.94 Å), 5 Au (1 at 2.84, 2 at 2.88 and 2 at 2.89 Å) and 2 Hf at 2.86 Å"}, "shortest_distances_of_other_pairs_Å": {"Mn–Mn": 3.51}, "lowest_mixture_of_other_formulas": [{"formula": "Mn2Au3", "space_group": "I4/mmm", "share_of_atoms": 0.417, "formation_energy_eV_per_atom": -0.326, "structure_is_from": "Alexandria"}, {"formula": "HfAu3", "space_group": "Pmmn", "share_of_atoms": 0.333, "formation_energy_eV_per_atom": -0.505, "structure_is_from": "the Materials Project"}, {"formula": "HfAu2", "space_group": "I4/mmm", "share_of_atoms": 0.25, "formation_energy_eV_per_atom": -0.596, "structure_is_from": "the Materials Project"}], "energy_above_that_mixture_meV_per_atom": -13}, "notes_on_the_results": {"notes": ["The relaxed crystal is itself among the listed phases, one built by analogy with a form of LiHfAu₄."]}, "run_times": {"relaxation_and_ground_state": ["The learned potential PET-OMat, first guess at the structure, which DFT may not use (6 atoms): 10 s on 4 vCPUs (AMD EPYC).", "Our DFT code, r²SCAN single point, 3 runs (6 atoms, spin-polarised): from 14 s (100 k-points) to 26 s (480 k-points, light settings) on 4 vCPUs (AMD EPYC), summing to 63 s.", "Our DFT code, r²SCAN single point, 11 runs (spin-polarised): from 11 s (6 atoms, 512 k-points, light settings) to 76 s (24 atoms, 128 k-points, light settings) on 16 vCPUs (AMD EPYC), summing to 5.0 min.", "Our DFT code, r²SCAN relaxation, 3 runs (spin-polarised): from 19 s (6 atoms, 450 k-points, 5 steps) to 58 s (12 atoms, 480 k-points, 4 steps) on 16 vCPUs (AMD EPYC), summing to 1.8 min.", "Our DFT code, r²SCAN single point with band energies (6 atoms, 960 k-points, bands at 516 k-points, spin-polarised): 37 s on 16 vCPUs (AMD EPYC).", "Our DFT code, r²SCAN single point with density of states (6 atoms, 192 k-points, 1,536-point k-mesh for the density of states, spin-polarised): 30 s on 16 vCPUs (AMD EPYC).", "Our DFT code, r²SCAN+SOC single point with density of states (6 atoms, 192 k-points, 1,536-point k-mesh for the density of states): 2.2 min on 16 vCPUs (AMD EPYC).", "Together these used 2.8 vCPU-hours."]}}